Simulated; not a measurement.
{"formula": "Ba2SrIrO6", "space_group": "Fm-3m", "property": "relaxed structure and formation energy", "method": {"name": "r²SCAN", "program": "dft", "known_error": "On oxides and halides in our tests, it missed measured formation enthalpies by 0.07 eV per atom and volumes by 1% on average."}, "notes": ["A learned potential took the relaxation's first steps, and DFT finished it. No distortion of lower symmetry was looked for, except any that an order of spins or orbitals brings, so the crystal may be unstable against one.", "The values with spin–orbit coupling rest on a further run, with no atom moved and the spins started along c. All the others leave it out.", "The hull is built from a list of measured and predicted phases of these elements, in the same method. Most of those were relaxed by a learned potential and then loosely by DFT, which in a few left the potential's cell as it was.", "In our tests the cohesive energies of 22 transition metals missed by 0.4 eV per atom on average, and a compound carries its elements' errors in proportion.", "The formation energy is relative to bcc Ba, fcc Sr (ferromagnetic in r²SCAN, unlike the real metal; the moments lower it by about 8 meV per atom), fcc Ir and O₂ molecules.", "A real form can lie above another if it is made at high pressure or temperature. DFT can also misrank two forms, as r²SCAN puts rutile above anatase, and hcp Co above bcc.", "Its gap is called direct or indirect in the zone of the magnetic cell, which is twice as large as the crystal's primitive cell and folds its bands.", "The magnetic orders were compared without spin–orbit coupling, which is strong on Ir, and can change which is lowest.", "r²SCAN can choose the wrong magnetic order, or give one to a crystal that really has none."], "caution": "Some of these results are doubtful; see the notes after them.", "structure": {"cell": {"a": 8.567}, "sites": [["Ba", "8c", 0.25, 0.25, 0.25], ["Sr", "4a", 0, 0, 0], ["Ir", "4b", 0.5, 0.5, 0.5], ["O", "24e", 0.2758, 0, 0]], "relaxed_in": "r²SCAN", "before_relaxation": {"source": "a measured one from the Crystallography Open Database", "space_group": "R-3m", "cell": {"a": 6.069, "c": 14.704}, "sites": [["Ba", "6c", 0, 0, 0.2505], ["Sr", "3a", 0, 0, 0], ["Ir", "3b", 0, 0, 0.5], ["O", "18h", 0.1492, 0.8508, 0.573]]}}, "values": {"formation_energy_eV_per_atom": -2.302, "energy_above_hull_meV_per_atom": 10, "cohesive_energy_eV_per_atom": 5.31, "band_gap_eV": 0.61, "gap_is_direct": false, "least_direct_gap_eV": 0.76, "density_g_per_cm3": 6.87, "volume_Å3_per_atom": 15.72, "magnetic_order": "antiferromagnetic", "net_moment_μB_per_formula_unit": 0.0, "formation_energy_with_spin_orbit_eV_per_atom": -2.309, "band_gap_with_spin_orbit_eV": 0.53, "dimensions_of_bonding": 3, "is_polar": false, "nearest_neighbours_Å": {"Ir–O": 1.92, "Sr–O": 2.36, "Ba–O": 3.04}, "neighbours": {"Ba": "12 O at 3.04 Å [BaO₁₂ cuboctahedron]", "Sr": "6 O at 2.36 Å [SrO₆ octahedron]", "Ir": "6 O at 1.92 Å [IrO₆ octahedron]", "O": "1 Ir at 1.92 Å, 1 Sr at 2.36 Å and 4 Ba at 3.04 Å"}, "shortest_distances_of_other_pairs_Å": {"Ba–Sr": 3.71, "Ba–Ir": 3.71}, "lowest_mixture_of_other_formulas": [{"formula": "Ba11Ir4O24", "space_group": "I4_1/a", "share_of_atoms": 0.557, "formation_energy_eV_per_atom": -2.172, "structure_is_by_analogy": true}, {"formula": "Sr3IrO6", "space_group": "P1", "share_of_atoms": 0.286, "formation_energy_eV_per_atom": -2.306, "structure_is_by_analogy": true}, {"formula": "Ba3SrIrO6", "space_group": "R-3c", "share_of_atoms": 0.157, "formation_energy_eV_per_atom": -2.453, "structure_is_by_analogy": true}], "energy_above_that_mixture_meV_per_atom": -47}, "measured": ["Measured at 298 K, in space group R-3m: a = 6.069 Å and c = 14.704 Å (Jung et al., European Journal of Solid State and Inorganic Chemistry 30, 1025, 1993; COD 4030607). The relaxed volume is 0.5% larger. The relaxed crystal is more symmetric than the measured one: its cell's shape differs by strains of up to 0.7%, and its atoms are displaced by up to 0.03 Å.", "Measured on Ba2SrIrO6 (R-3m): volume 15.63 Å³/atom (298 K, diffraction)."], "notes_on_the_results": {"notes": ["The crystal's relaxation began in space group R-3m with 10 atoms in the primitive cell, and ended within 0.03 Å of the higher symmetry of space group Fm-3m.", "The crystal lies 10 meV per atom above another structure of this formula, one from our own calculations in space group C2/m. That structure has a formation energy of −2.312 eV per atom and 15.7 Å³ per atom, and is listed with 10 atoms in its primitive cell. On its own mesh of k-points, that structure's gap is 0.8 eV in r²SCAN (a full calculation may find another magnetic order, and a gap that differs by about 1 eV).", "The relaxed crystal is itself among the listed phases, one from the Materials Project, and the Materials Project or the COD lists a sample in its space group.", "The magnetic order is undecided, since the states that were compared may fill their orbitals differently.", "Without a U, the gap in r²SCAN of a compound with moments on an open d shell can be several times too narrow."]}, "run_times": {"relaxation_and_ground_state": ["r²SCAN single point, 9 runs: from 3 s (10 atoms, 5×5×5 k-mesh, light settings) to 55 s (20 atoms, 36 k-points, spin-polarised) on 4 vCPUs, summing to 2.4 min.", "r²SCAN relaxation, 3 runs (spin-polarised): from 19 s (10 atoms, 5×5×5 k-mesh, 7 steps) to 1.8 min (20 atoms, 75 k-points, 8 steps) on 16 vCPUs, summing to 2.6 min.", "r²SCAN single point with band energies, 2 runs (20 atoms, 108 k-points, spin-polarised): 49 s (bands at 31 k-points) and 84 s (bands at 141 k-points) on 16 vCPUs.", "r²SCAN+SOC single point with band energies (20 atoms, 36 k-points, bands at 14 k-points): 3.1 min on 16 vCPUs (AMD EPYC).", "Together these used 2.3 vCPU-hours."]}}